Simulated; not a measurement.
{"series": "Core levels after adsorption of water and the alcohols, ROH, on hydroxylated α-Al₂O₃(0001), with 15.3 bridging OH per nm²", "what_changes": "the group R", "about": "These values are gathered from the members' own records, and the series may have further members that aren't given here. A pair of members is compared in the methods that have both. The methods disagree on it if two put it in opposite orders, each by more than any stated margin, and it's otherwise too close to tell if one is within that margin. Signs are counted likewise. A percentage is null where the mean size is within the margin. Agreement between methods doesn't show that they're right.", "quantities": [{"quantity": "O 1s binding energy from the clean face's vacuum level, in eV", "methods_and_checks": ["Plane-wave PAW DFT in VASP 6.6.1, as the difference of total energies with and without a core hole, corrected on a surface for the hole's periodic images. Each functional takes the same structure, which r²SCAN+rVV10 in our DFT code relaxed, mostly from a learned potential's proposal. Each element's binding energies are tied to one measured line, so the functionals' agreement on their size shows little, and it's their changes between members that test them. The runs have a frozen core, and on our test molecules r²SCAN's 2p shifts of Al, Si, P and S were on average 6 to 7% larger than all-electron PySCF's, by up to 0.6 eV, and some metals' were off by as large a share or more. A small shift whose initial- and final-state parts nearly cancel can be off by a larger one. A member with unlike atoms of an element gives the sort that its note names. Unless the quantity names an element, that atom can be of another element from one member to the next, as the one that binds comes first. Outside metals each face has its own zero, its vacuum level, so a change of binding energy between faces includes that of their potentials, and spectra wouldn't show it as it stands. Members can differ in their site and coverage, and their own records have the known errors."], "members": [{"member": "MeOH", "note": "1s of O in MeOH (which has no bond to the surface), bonded to H and C", "r²SCAN": 536.86, "HSE06": 536.84, "PBEsol": 536.9}, {"member": "EtOH", "note": "1s of O in EtOH (which has no bond to the surface), bonded to H and C", "r²SCAN": 536.76, "HSE06": 536.74, "PBEsol": 536.8}, {"member": "iPrOH", "note": "1s of O in iPrOH (which has no bond to the surface), bonded to H and C", "r²SCAN": 536.54, "HSE06": 536.52, "PBEsol": 536.59}, {"member": "BuOH", "note": "1s of O in BuOH (which has no bond to the surface), bonded to H and C", "r²SCAN": 536.71, "HSE06": 536.69, "PBEsol": 536.75}], "agreement": {"margin": 0.1, "all methods": {"on_each_member's_sign": {"agree": 4, "disagree": 0}, "on_each_pair's_order": {"agree": 4, "disagree": 0, "too_close_to_tell": 2}}, "HSE06 against r²SCAN": {"on_each_member's_sign": {"agree": 4, "disagree": 0}, "on_each_pair's_order": {"agree": 4, "disagree": 0, "too_close_to_tell": 2}, "mean_difference": -0.02, "mean_absolute_difference_as_percent_of_the_mean_size": 0.0, "mean_absolute_difference_in_changes_between_members_as_percent_of_their_mean_size": 0.0}, "PBEsol against r²SCAN": {"on_each_member's_sign": {"agree": 4, "disagree": 0}, "on_each_pair's_order": {"agree": 4, "disagree": 0, "too_close_to_tell": 2}, "mean_difference": 0.0425, "mean_absolute_difference_as_percent_of_the_mean_size": 0.0, "mean_absolute_difference_in_changes_between_members_as_percent_of_their_mean_size": 3.0}}}, {"quantity": "shift of the named atom's line from the free molecule's, in eV", "methods_and_checks": ["Plane-wave PAW DFT in VASP 6.6.1, as the difference of total energies with and without a core hole, corrected on a surface for the hole's periodic images. Each functional takes the same structure, which r²SCAN+rVV10 in our DFT code relaxed, mostly from a learned potential's proposal. Each element's binding energies are tied to one measured line, so the functionals' agreement on their size shows little, and it's their changes between members that test them. The runs have a frozen core, and on our test molecules r²SCAN's 2p shifts of Al, Si, P and S were on average 6 to 7% larger than all-electron PySCF's, by up to 0.6 eV, and some metals' were off by as large a share or more. A small shift whose initial- and final-state parts nearly cancel can be off by a larger one. A member with unlike atoms of an element gives the sort that its note names. Unless the quantity names an element, that atom can be of another element from one member to the next, as the one that binds comes first. Outside metals each face has its own zero, its vacuum level, so a change of binding energy between faces includes that of their potentials, and spectra wouldn't show it as it stands. Members can differ in their site and coverage, and their own records have the known errors."], "members": [{"member": "MeOH", "note": "1s of O in MeOH (which has no bond to the surface), bonded to H and C; counted from free MeOH's O bonded to H and C", "r²SCAN": -2.25, "HSE06": -2.26, "PBEsol": -2.28}, {"member": "EtOH", "note": "1s of O in EtOH (which has no bond to the surface), bonded to H and C; counted from free EtOH's O bonded to H and C", "r²SCAN": -2.01, "HSE06": -2.02, "PBEsol": -2.03}, {"member": "iPrOH", "note": "1s of O in iPrOH (which has no bond to the surface), bonded to H and C; counted from free iPrOH's O bonded to H and C", "r²SCAN": -1.95, "HSE06": -1.97, "PBEsol": -1.97}, {"member": "BuOH", "note": "1s of O in BuOH (which has no bond to the surface), bonded to H and C; counted from free BuOH's O bonded to H and C", "r²SCAN": -1.93, "HSE06": -1.95, "PBEsol": -1.95}], "agreement": {"margin": 0.1, "all methods": {"on_each_member's_sign": {"agree": 4, "disagree": 0}, "on_each_pair's_order": {"agree": 3, "disagree": 0, "too_close_to_tell": 3}}, "HSE06 against r²SCAN": {"on_each_member's_sign": {"agree": 4, "disagree": 0}, "on_each_pair's_order": {"agree": 3, "disagree": 0, "too_close_to_tell": 3}, "mean_difference": -0.015, "mean_absolute_difference_as_percent_of_the_mean_size": 0.7, "mean_absolute_difference_in_changes_between_members_as_percent_of_their_mean_size": 3.9}, "PBEsol against r²SCAN": {"on_each_member's_sign": {"agree": 4, "disagree": 0}, "on_each_pair's_order": {"agree": 3, "disagree": 0, "too_close_to_tell": 3}, "mean_difference": -0.0225, "mean_absolute_difference_as_percent_of_the_mean_size": 1.1, "mean_absolute_difference_in_changes_between_members_as_percent_of_their_mean_size": 2.9}}}, {"quantity": "C 1s binding energy from the clean face's vacuum level, in eV", "methods_and_checks": ["Plane-wave PAW DFT in VASP 6.6.1, as the difference of total energies with and without a core hole, corrected on a surface for the hole's periodic images. Each functional takes the same structure, which r²SCAN+rVV10 in our DFT code relaxed, mostly from a learned potential's proposal. Each element's binding energies are tied to one measured line, so the functionals' agreement on their size shows little, and it's their changes between members that test them. The runs have a frozen core, and on our test molecules r²SCAN's 2p shifts of Al, Si, P and S were on average 6 to 7% larger than all-electron PySCF's, by up to 0.6 eV, and some metals' were off by as large a share or more. A small shift whose initial- and final-state parts nearly cancel can be off by a larger one. A member with unlike atoms of an element gives the sort that its note names. Unless the quantity names an element, that atom can be of another element from one member to the next, as the one that binds comes first. Outside metals each face has its own zero, its vacuum level, so a change of binding energy between faces includes that of their potentials, and spectra wouldn't show it as it stands. Members can differ in their site and coverage, and their own records have the known errors."], "members": [{"member": "MeOH", "note": "1s of C in MeOH (which has no bond to the surface), bonded to 3 H and O", "r²SCAN": 291.06, "HSE06": 291.08, "PBEsol": 290.99}, {"member": "EtOH", "note": "1s of C in EtOH (which has no bond to the surface), bonded to 2 H, O and C", "r²SCAN": 291.22, "HSE06": 291.25, "PBEsol": 291.19}, {"member": "iPrOH", "note": "1s of C in iPrOH (which has no bond to the surface), bonded to H, O and 2 C", "r²SCAN": 291.17, "HSE06": 291.22, "PBEsol": 291.2}, {"member": "BuOH", "note": "1s of C in BuOH (which has no bond to the surface), bonded to 2 H, O and C", "r²SCAN": 291.04, "HSE06": 291.07, "PBEsol": 291.01}], "agreement": {"margin": 0.1, "all methods": {"on_each_member's_sign": {"agree": 4, "disagree": 0}, "on_each_pair's_order": {"agree": 4, "disagree": 0, "too_close_to_tell": 2}}, "HSE06 against r²SCAN": {"on_each_member's_sign": {"agree": 4, "disagree": 0}, "on_each_pair's_order": {"agree": 4, "disagree": 0, "too_close_to_tell": 2}, "mean_difference": 0.0325, "mean_absolute_difference_as_percent_of_the_mean_size": 0.0, "mean_absolute_difference_in_changes_between_members_as_percent_of_their_mean_size": 13.8}, "PBEsol against r²SCAN": {"on_each_member's_sign": {"agree": 4, "disagree": 0}, "on_each_pair's_order": {"agree": 4, "disagree": 0, "too_close_to_tell": 2}, "mean_difference": -0.025, "mean_absolute_difference_as_percent_of_the_mean_size": 0.0, "mean_absolute_difference_in_changes_between_members_as_percent_of_their_mean_size": 46.2}}}]}